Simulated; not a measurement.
{"formula": "Cu3Sn", "space_group": "R-3m", "property": "optical response and colour of a metal", "method": {"name": "r²SCAN", "program": "dft", "known_error": "In our tests on 21 metals, its reflectance near 633 nm missed the measured one by 4 percentage points in the median, but by 19 to 28 in copper, TiN and AuAl₂, and in an earlier test by 38 in VN."}, "notes": ["The spectrum is that of independent particles, without local fields or spin–orbit coupling. The free electrons' damping isn't calculated, but taken as 0.1 eV. The transitions between bands are smeared by 0.1 eV, and their lifetimes, which would smooth peaks and dips, are left out.", "A reflectance is a flat surface's at normal incidence, and the colour is that of its mirror reflection in daylight. They and ε are means over polarisations. The film is free-standing and has that mean ε, and the sunlight is AM1.5G. The sphere is far smaller than the wavelength, and a value for a range is a mean over photon energy.", "r²SCAN puts the filled d bands of Cu too high, so any transitions from them begin too low, in a true metal by some tenths of an eV.", "The lowest plasmon is taken as the first energy at which ε₁ rises through zero with an ε₂ under 2, or under 5 if that zero is sharp. The strongest peak of energy loss can lie far higher. Over 8 eV ε₁ often grazes zero, so the plasmon can be many eV wide, and another zero could have counted. Its energy hasn't been tested against measurement.", "The remaining notes are on the crystal's structure and ground state.", "r²SCAN puts grey tin, the reference for Sn, about 0.1 eV per atom too far below white tin, the metal (against the real difference in Mehl et al., arXiv:2010.07168). So a metal's formation energy can be about 0.1 eV too high for each Sn atom, as our fit to measured intermetallics also finds, with a wide scatter. That changes its energy above the hull only where elemental Sn is a competing phase."], "caution": "The crystal's structure or ground state is in some doubt; see the notes after the results.", "structure": {"cell": {"a": 4.949, "c": 24.594}, "sites": [["Cu", "3a", 0, 0, 0], ["Cu", "6c", 0, 0, 0.1669], ["Cu", "18h", 0.1656, 0.8344, 0.7489], ["Sn", "3b", 0, 0, 0.5], ["Sn", "6c", 0, 0, 0.3612]], "relaxed_in": "r²SCAN", "starting_structure": "a calculated one from the Alexandria database"}, "values": {"unscreened_plasma_energy_of_free_electrons_eV": 5.45, "least_unscreened_plasma_energy_over_polarisations_eV": 5.33, "polarisation_of_plasmon_and_onset": "none, as they are those of the mean ε", "lowest_plasmon_eV": 13.95, "interband_onset_eV": null, "reflectance_percent": {"450 nm": 69, "550 nm": 73, "633 nm": 74, "650 nm": 73}, "permittivity_at_633_nm": {"ε1": -20, "ε2": 28}, "interband_ε2": {"0.5 eV": 137, "0.75 eV": 82, "1 eV": 55, "1.25 eV": 41, "1.5 eV": 37, "2 eV": 26, "3 eV": 10, "5 eV": 6.7}, "plasmonic_quality_−ε1/ε2_at_633_nm": 0.71, "colour_CIELAB": {"L*": 89, "a*": -1, "b*": 4, "C*": 4}, "sunlight_absorbed_by_an_opaque_piece_percent": 26, "daylight_through_a_10_nm_film_percent": 17, "width_of_hyperbolic_range_eV": 0.0, "absorption_of_a_small_sphere_in_water_um2_per_um3": {"400 to 700 nm": 13, "700 to 1350 nm": 2.8}, "mean_interband_ε2_from_800_to_2500_nm": 64}, "ground_state": {"method": "r²SCAN", "program": "dft", "energy_above_hull_meV_per_atom": 89, "magnetic_order": "none"}, "notes_on_the_results": {"notes": ["The free electrons' plasma energy is 5.45 eV (5.5 across c and 5.3 along c). With the transitions between bands, the lowest plasmon lies at 13.95 eV, where the mean ε₁ rises through zero and ε₂, with the free electrons' part, is 0.86.", "The mean ε₂ of the transitions between bands is already over 1 at 0.3 eV, the lowest energy that is looked at, so no onset is given. A clear window, in which it stays under 1 just above the plasmon, is looked for only where the plasmon lies under 5 eV.", "The absorption of a small sphere of it in water has no strong, clear peak between 0.5 and 5 eV, but rises to 79 μm² per μm³ by 5 eV. The sphere's plasmon needs ε₁ near −3.5 and a small ε₂.", "The remaining notes are on the crystal's structure and ground state.", "Another structure of this formula, one from the Materials Project in space group P6_3/mmc, lies 63 meV per atom below the crystal."]}, "run_times": {"this_property": ["r²SCAN single point with independent-particle optics (12 atoms, 392 k-points, 162 bands, k·p interpolation between the k-points): 2.6 min on 4 vCPUs (AMD EPYC)."]}}